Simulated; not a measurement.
{"formula": "KNaV2O6", "space_group": "C2/c", "property": "lattice thermal conductivity", "of": {"temperature_K": 300}, "method": {"name": "the phonons' Boltzmann equation with three-phonon, four-phonon and isotope scattering, and wave-like tunnelling between branches, on forces from r²SCAN", "program": "The DFT code, phono3py 4.13 and FourPhonon 1.3, with our own scripts for the force constants", "known_error": "In our test of r²SCAN near 300 K on 7 crystals with such strongly damped phonons, it was typically a factor of 1.4 from the measured value, and mostly too low."}, "notes": ["The conductivity is a mean over directions, for the perfect lattice as it is at 0 K, whether or not that survives to this temperature.", "The force constants were fitted to the forces in 70 randomly displaced supercells, with Born charges found by perturbation theory with r²SCAN.", "The strongest bonds set the cubic forces' share, which says little of a loosely held atom.", "The carriers' medians are weighted by the heat that each mode carries, and that of the free path needn't be the product of the other two. These medians follow whichever modes still carry the heat, so more scattering can raise them.", "The carriers' speed along a direction is only its part that way, and the figures that name no direction are of the mean.", "Branches are counted from the lowest at each wavevector.", "The phonons' mesh has 350 wavevectors, and a listed mode's share of the heat is that of all its equivalent wavevectors together. The modes nearest Γ also stand for the longer waves that the mesh misses, so their shares, and those of the lowest frequencies, depend on the mesh. The four-phonon rates are sampled at random, so the lifetime and share of a mode that is scattered mostly that way can be far off.", "Tunnelling between branches is in the conductivity, and is left out of the shares of the heat and of the medians.", "An element's sites are numbered in the order in which the structure lists them.", "Wavevectors q are in the reciprocal axes of the conventional cell.", "The remaining notes are on the crystal's structure and ground state.", "In a chromate or an alkali metal's vanadate, the gap in r²SCAN can be too wide, as four were by 15 to 23% in our tests."], "caution": "Some of these results are doubtful; see the notes after them.", "values": {"conductivity_W_per_m_K": 1.9, "conductivity_by_axis_W_per_m_K": {"a": 1.6, "b": 1.3, "c": 2.7}, "isotopically_pure_conductivity_W_per_m_K": 1.9, "conductivity_in_100_nm_grains_W_per_m_K": 1.7, "conductivity_by_axis_within_one_100_nm_grain_W_per_m_K": {"a": 1.5, "b": 1.1, "c": 2.5}, "frequency_below_which_heat_is_carried_in_100_nm_grains_cm-1": {"50%": 77, "90%": 766}, "percent_of_heat_by_the_lowest_three_branches_in_100_nm_grains": 40, "lattice_thermal_diffusivity_mm2_per_s": 0.88, "isochoric_heat_capacity_MJ_per_m3_K": 2.12, "heat_carriers": {"median_free_path_nm": 4.6, "median_speed_km_per_s": 2.5, "median_lifetime_ps": 1.8, "percent_of_heat_capacity_that_carries_half_the_heat": 2.3}, "heat_carriers_along_the_best_direction": {"median_speed_km_per_s": 2.2, "median_lifetime_ps": 1.1, "percent_of_heat_capacity_that_carries_half_the_heat": 1.7}, "heat_carriers_along_the_worst_direction": {"median_speed_km_per_s": 1.9, "median_lifetime_ps": 2.5, "percent_of_heat_capacity_that_carries_half_the_heat": 0.6}, "frequency_below_which_heat_is_carried_cm-1": {"50%": 69, "90%": 760}, "percent_of_heat_by_frequency_cm-1": {"0 to 100": 62, "100 to 200": 10, "200 to 300": 3, "300 to 400": 3, "400 to 500": 0, "500 to 600": 1, "600 to 700": 3, "700 to 800": 11, "800 to 900": 4, "over 900": 2}, "percent_of_heat_by_branch": {"1": 17, "2": 15, "3": 13, "4": 10, "5": 4, "6": 2, "7 to 60": 40}, "modes_that_carry_the_most_heat": [{"branch": 3, "at": "q = (1/5, 0, 0)", "equivalent_wavevectors": 2, "frequency_cm-1": 30, "speed_km_per_s": 4.5, "lifetime_ps": 16, "percent_of_heat": 2.8}, {"branch": 4, "at": "q = (0, 0, 1/7)", "equivalent_wavevectors": 2, "frequency_cm-1": 49, "speed_km_per_s": 5.4, "lifetime_ps": 6.8, "percent_of_heat": 2.3}, {"branch": 1, "at": "q = (1/5, 1/5, 0)", "equivalent_wavevectors": 4, "frequency_cm-1": 20, "speed_km_per_s": 2.2, "lifetime_ps": 26, "percent_of_heat": 2.0}, {"branch": 3, "at": "q = (0, 1/5, 0)", "equivalent_wavevectors": 2, "frequency_cm-1": 27, "speed_km_per_s": 4.0, "lifetime_ps": 13, "percent_of_heat": 1.9}, {"branch": 1, "at": "q = (0, 1/5, 1/7)", "equivalent_wavevectors": 4, "frequency_cm-1": 26, "speed_km_per_s": 3.2, "lifetime_ps": 9.2, "percent_of_heat": 1.7}, {"branch": 4, "at": "q = (0, 1/5, 1/7)", "equivalent_wavevectors": 4, "frequency_cm-1": 55, "speed_km_per_s": 4.1, "lifetime_ps": 4.5, "percent_of_heat": 1.4}, {"branch": 1, "at": "q = (0, 0, 1/7)", "equivalent_wavevectors": 2, "frequency_cm-1": 16, "speed_km_per_s": 2.3, "lifetime_ps": 22, "percent_of_heat": 1.3}, {"branch": 2, "at": "q = (1/5, 1/5, 0)", "equivalent_wavevectors": 4, "frequency_cm-1": 25, "speed_km_per_s": 3.2, "lifetime_ps": 7.5, "percent_of_heat": 1.2}], "heat_capacity_weighted_anharmonic_linewidth_percent_of_frequency": 4.3, "cubic_forces_at_classical_thermal_displacements_percent_of_harmonic": 16, "four_phonon_percent_of_heat_carrying_phonons_scattering": 24, "tunnelling_percent_of_conductivity": 19}, "structure": {"cell": {"a": 10.572, "b": 10.009, "c": 5.797, "beta": 104.45}, "sites": [["K", "4e", 0, 0.1962, 0.25], ["Na", "4e", 0, 0.5945, 0.25], ["V", "8f", 0.214, 0.0857, 0.7788], ["O", "8f", 0.1254, 0.4137, 0.1497], ["O", "8f", 0.153, 0.0148, 0.0161], ["O", "8f", 0.1562, 0.2367, 0.7154]], "relaxed_in": "r²SCAN", "starting_structure": "a measured one from the Crystallography Open Database"}, "ground_state": {"method": "r²SCAN", "program": "dft", "energy_above_hull_meV_per_atom": 0, "magnetic_order": "none"}, "notes_on_the_results": {"notes": ["The conductivity would be 29% higher without four-phonon scattering, and unchanged in the relaxation-time approximation.", "Our own correction for the longest sound waves, which phono3py's mesh samples poorly, gives 9% of the conductivity.", "The grains' walls are taken to scatter every phonon. The conductivity in grains includes 0.36 W/(m K) of tunnelling, which was calculated again with the walls' scattering added to the modes' widths. The values by axis within one grain include tunnelling.", "Tunnelling isn't calculated again for the mean values without four-phonon scattering and with one isotope of each element, but is held at 0.36 W/(m K).", "By the fitted force constants, the lowest optical mode at Γ is 48 cm⁻¹, with 37% of its kinetic energy on V, 33% on K and 29% on O (14% on O3); and the lowest mode of the waves that double the cell, at q = (1/2, 1/2, 1/2), is 46 cm⁻¹, with 39% of its kinetic energy on O (21% on O3 and 11% on O1), 32% on K and 21% on V. A mode can be low because its atoms are heavy, so these shares needn't show which atom is held most loosely.", "At 300 K its phonons are strongly damped. Heat then also shifts their frequencies, which is left out, and can change the value by a third or more.", "A separate calculation of its harmonic spectrum, by frozen waves, found no imaginary mode at its own wavevectors."]}, "run_times": {"this_property": ["Drawing of randomly displaced supercells: 3 s on 4 vCPUs (AMD EPYC).", "r²SCAN single point, 70 runs: from 10 s (80 atoms, 4 k-points) to 34 s (100 atoms, 2×2×2 k-mesh) on 16 vCPUs (AMD EPYC), summing to 18 min.", "r²SCAN single point, 4 runs (60 atoms, 4 k-points): 25 to 28 s each on 4 vCPUs (AMD EPYC), summing to 1.7 min.", "r²SCAN DFPT permittivity and Born charges with their ground state (20 atoms, 36 k-points, further k-points of its own for the field's response): 10 s on 16 vCPUs (AMD EPYC).", "phono3py and FourPhonon, phonon Boltzmann transport with three-phonon scattering and randomly sampled four-phonon processes, after a fit of force constants to given forces (20 atoms, 350 three-phonon q-points): 5.8 min on 16 vCPUs (Intel Xeon).", "Together these used 6.5 vCPU-hours."]}}